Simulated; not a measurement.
{"formula": "GaPoBr", "space_group": "P2_1/c", "property": "point defect", "of": {"defect": "Sn on Ga's site"}, "method": {"name": "DD-RSH-CAM supercell at one k-point, with the atoms held where r²SCAN+rVV10 left them after a search in PBEsol, and corrected for its size", "program": "VASP 6.6.1, with our DFT code for the band gap and the permittivities, and pydefect 0.10.1 for the correction", "known_error": "Seventeen donors' levels were 0.19 eV from measured ones on average, but the six deeper than 0.1 eV were 0.4 off and the worst 1.7."}, "notes": ["Charges from +1 to −1 were calculated, in a supercell of 48 atoms whose images lie 11.0 Å apart. There, at one mean-value k-point, away from Γ, VASP relaxed eleven defect structures with PBEsol, and then, with r²SCAN+rVV10, the best at each charge that the defect held. A relaxation stops, often at its first step in the second functional, once it is predicted to gain under 4 meV more in the first or 8 meV in the second, and that gain is counted. One that runs out of steps may have up to 50 meV left. The size correction (after Kumagai and Oba) uses a static permittivity of 6.0 to 12.3 by axis.", "Only the nearest neighbours are listed, so longer bonds may be left out.", "The remaining notes are on the crystal's structure and ground state.", "Nearly all the compounds of Po from which the hull is built are copies of like elements' compounds, so a missing competing phase is likelier than usual.", "Without spin–orbit coupling, the gap in r²SCAN+rVV10 of a compound of Pb, Bi or Po can be far wider than the real one, as it is in PbTe and Bi₂Te₃.", "With spin–orbit coupling a gap in r²SCAN+rVV10 is usually too narrow, so it needn't be nearer the real one than the gap without."], "caution": "Some of these results are doubtful; see the notes after them.", "values": {"host_band_gap_eV": 2.64, "stable_charges": [1, 0, -1], "transition_levels": [{"charges": "+1/0", "above_valence_band_eV": 1.54, "below_conduction_band_eV": 1.1}, {"charges": "0/-1", "above_valence_band_eV": 1.77, "below_conduction_band_eV": 0.87}]}, "structure": {"cell": {"a": 7.424, "b": 7.317, "c": 8.154, "beta": 117.71}, "sites": [["Ga", "4e", 0.0341, 0.1999, 0.3983], ["Po", "4e", 0.2063, 0.6379, 0.9322], ["Br", "4e", 0.3195, 0.1153, 0.0833]], "relaxed_in": "r²SCAN+rVV10", "starting_structure": "a guess, made by putting other elements into another crystal's structure, with its cell estimated from like compounds, by learned potentials and a fit to DFT's volumes"}, "ground_state": {"method": "r²SCAN+rVV10", "program": "our DFT code", "energy_above_hull_meV_per_atom": 20, "magnetic_order": "none"}, "notes_on_the_results": {"notes": ["VASP then ran DD-RSH-CAM on three of the defect's structures and on the perfect cell, with the atoms held. Those are the states that were stable in r²SCAN or might become so, and the hybrid hasn't tested any other charge. The valence-band top is the perfect cell's highest level, moved by r²SCAN's step from its k-point to the true top, and the gap of 2.6 eV is DD-RSH-CAM's by our DFT code. These values leave out spin–orbit coupling, which narrows the ground state's gap by 0.56 eV. DD-RSH-CAM's share of exact exchange falls from 100% at short range to 15% at long range, which is the inverse of the crystal's electronic permittivity, and is half way between at 0.4 Å.", "As the Fermi level rises through the gap, the defect's charge goes from +1 to 0, then −1. (+1/0) lies 1.54 eV above the valence-band top and 1.10 eV below the conduction-band bottom. (0/−1) lies 1.77 eV above the valence-band top and 0.87 eV below the conduction-band bottom.", "Counting from the valence-band top, the study from r²SCAN+rVV10's energies, in HSE06's gap of 2.2 eV, has (+1/0) at 1.18 eV; (0/−1) at 1.47 eV. That puts (+1/0) 1.01 eV and (0/−1) 0.72 eV below HSE06's conduction-band bottom.", "At a charge of +1, it has 1 Br at 2.52 Å and 3 Po at 2.87 to 2.90 Å, where Ga had 1 Br at 2.37 Å and 3 Po at 2.72 to 2.76 Å. At a charge of 0, with one unpaired electron and 75% of the atoms' spin on two Po and one Sn, it has 1 Br at 2.61 Å and 3 Po at 3.04 Å, where Ga had 1 Br at 2.37 Å and 3 Po at 2.72 to 2.76 Å, and lies 0.4 Å off the site. At a charge of −1, it has 2 Br at 2.70 to 3.24 Å and 3 Po at 3.16 to 3.21 Å, where Ga had 1 Br at 2.37 Å and 3 Po at 2.72 to 2.76 Å, and lies 0.6 Å off the site, and one Po atom has moved 0.7 Å away from the defect's site.", "The charge 0 is stable by only 0.11 eV, which is within this method's error, so it may not be stable at all.", "The remaining notes are on the crystal's structure and ground state.", "The crystal lies 20 meV per atom above another structure of this formula, one built by analogy with a form of GaTeCl, in space group Pnnm."]}, "run_times": {"this_property": ["Our DFT code, r²SCAN DFPT permittivity and Born charges with their ground state (12 atoms, 36 k-points, 360-point k-mesh for the field's response in a reduced basis): 19 min on 16 vCPUs (Intel Xeon).", "Our DFT code, RPA@r²SCAN dielectric matrix at one q-point with its ground state (12 atoms, 2 k-points, 1,636 empty bands, 150 eV screening cutoff): 82 s on 16 vCPUs (Intel Xeon).", "Our DFT code, DD-RSH-CAM single point (12 atoms, 30 k-points): 2.7 min on 16 vCPUs (Intel Xeon).", "Our DFT code, DD-RSH-CAM's screened stand-in single point with band energies (12 atoms, 30 k-points, bands at 2 k-points): 3.8 min on 16 vCPUs (Intel Xeon).", "Our DFT code, r²SCAN single point (12 atoms, 30 k-points): 18 s on 4 vCPUs (Intel Xeon).", "Our DFT code, r²SCAN single point (12 atoms, 5×5×5 k-mesh): 14 s on 16 vCPUs (Intel Xeon).", "Our DFT code, r²SCAN single point with band energies (12 atoms, 30 k-points, bands at 85 k-points): 25 s on 16 vCPUs (Intel Xeon).", "Our DFT code, r²SCAN single point with band energies, 3 runs (12 atoms): from 23 s (30 k-points, bands at 10 k-points) to 44 s (48 k-points, bands at 4 k-points) on 4 vCPUs (Intel Xeon), summing to 1.7 min.", "Our DFT code, HSE06 single point with band energies (12 atoms, 30 k-points, bands at 2 k-points): 3.3 min on 16 vCPUs (Intel Xeon).", "Our DFT code, r²SCAN DFPT Γ-point phonons, permittivity and Born charges with their ground state (12 atoms, 36 k-points, 360-point k-mesh for the field's response in a reduced basis): 26 min on 16 vCPUs (Intel Xeon).", "pydefect, finite-size charge corrections, 12 runs: 2 to 3 s each on 4 vCPUs, summing to 32 s.", "Its runs, timed or not, include those on the perfect crystal, and the semilocal search for the defect's structures."]}}